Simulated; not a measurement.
{"formula": "Cu2SnS3", "space_group": "Cc", "property": "relaxed structure and ground state", "method": {"name": "r²SCAN", "program": "dft", "spin_orbit_shift_from": {"band gap": "r²SCAN+SOC", "formation energy": "r²SCAN+SOC"}, "in_general": "The crystal is relaxed with density functional theory in a plane-wave PAW code, using r²SCAN, a meta-GGA functional, with spin. DFT starts from a learned potential's guess (PET-MAD or PET-OMat) where that lies near the starting structure, and from the starting structure too where the guess goes far. A few collinear magnetic orders are tried wherever a moment survives, and the relaxation keeps the starting symmetry unless such an order lowers it. All this is at 0 K, for perfectly ordered crystals, without zero-point energy, spin–orbit coupling, a Hubbard U or long-range dispersion forces."}, "structure": {"cell": {"a": 6.642, "b": 11.502, "c": 6.665, "beta": 109.64}, "sites": [["Cu", "4a", 0, 0.0819, 0], ["Cu", "4a", 0.0098, 0.2477, 0.4995], ["Sn", "4a", 0.0211, 0.4072, 0.0168], ["S", "4a", 0.371, 0.0904, 0.1171], ["S", "4a", 0.3756, 0.2606, 0.6352], ["S", "4a", 0.4062, 0.4155, 0.1353]], "relaxed_in": "r²SCAN", "starting_structure": "a measured one from the Crystallography Open Database", "before_relaxation": {"space_group": "Cc", "cell": {"a": 6.656, "b": 11.525, "c": 6.658, "beta": 109.51}, "sites": [["Cu", "4a", 0, 0.0832, 0], ["Cu", "4a", 0.0045, 0.2475, 0.4996], ["Sn", "4a", 0.007, 0.4147, 0.0023], ["S", "4a", 0.3563, 0.0905, 0.0967], ["S", "4a", 0.3751, 0.2679, 0.6327], ["S", "4a", 0.4043, 0.4104, 0.1094]]}}, "values": {"volume_Å3_per_atom": 19.98, "density_g_per_cm3": 4.74, "formation_energy_eV_per_atom": -0.422, "cohesive_energy_eV_per_atom": 3.74, "band_gap_eV": 0.0, "formation_energy_with_spin_orbit_eV_per_atom": -0.419, "band_gap_with_spin_orbit_eV": 0.0, "magnetic_order": "none"}, "measured": ["Measured at an unlisted temperature: a = 6.656 Å, b = 11.525 Å, c = 6.658 Å and β = 109.51° (Kumar et al., Journal of Materials Chemistry A, 2021; COD 7246217). The relaxed volume is 0.4% smaller. In the measured cell, the relaxed fractional coordinates put every atom within 0.13 Å of its measured place."], "notes_on_the_results": {"notes": ["Relaxed Cu₂SnS₃: space group Cc, 12 atoms in the primitive cell, 19.98 Å³ per atom, 4.74 g/cm³", "Neighbours: Cu1 has 4 S (1 at 2.29, 2 at 2.30 and 1 at 2.32 Å) [CuS₄ tetrahedron, angles 104 to 115°]. Cu2 has 4 S (3 at 2.29 and 1 at 2.33 Å) [CuS₄ tetrahedron, angles 108 to 114°]. Sn has 4 S (2 at 2.41, 1 at 2.51 and 1 at 2.52 Å) [SnS₄ tetrahedron, angles 103 to 115°]. S1 has 2 Cu at 2.32 and 2.33 Å and 2 Sn at 2.51 and 2.52 Å. S2 has 3 Cu (2 at 2.29 and 1 at 2.30 Å) and 1 Sn at 2.41 Å. S3 has 3 Cu (2 at 2.29 and 1 at 2.30 Å) and 1 Sn at 2.41 Å. The shortest Cu–Sn distance is 3.69 Å, Cu–Cu 3.79 Å and Sn–Sn 3.96 Å.", "Formation energy: −0.422 eV per atom, from fcc Cu (space group Fm-3m), grey Sn (space group Fd-3m) and orthorhombic S₈ (space group Fddd).", "Magnetism: no moments. No lower state came from starting with parallel spins.", "Band gap (r²SCAN): none, or under 0.05 eV, as the valence and conduction bands touch or nearly do. They are at most 0.03 eV apart, and the search goes no further. The density of states at the Fermi level, averaged over about 0.1 eV, is under 0.02 per eV per atom.", "Band gap in r²SCAN, with spin–orbit coupling: none, or at most 0.03 eV. Without it there is none, or at most 0.03 eV. The coupling hardly changes the density of states at the Fermi level.", "In r²SCAN the coupling raises the formation energy by 0.003 eV per atom, to −0.419."]}, "run_times": {"this_calculation": ["r²SCAN single point, 3 runs (12 atoms): from 13 s (135 k-points, light settings) to 20 s (192 k-points) on 4 vCPUs (AMD EPYC), summing to 48 s.", "r²SCAN single point, 3 runs (12 atoms): from 12 s to 19 s (both of those: 135 k-points, spin-polarised, light settings) on 16 vCPUs, summing to 45 s.", "r²SCAN relaxation (12 atoms, 84 k-points, 4 steps): 8 s on 16 vCPUs (AMD EPYC).", "r²SCAN single point with band energies, 3 runs (12 atoms, 192 k-points): from 8 s (bands at 24 k-points) to 22 s (bands at 277 k-points) on 16 vCPUs (AMD EPYC), summing to 39 s.", "r²SCAN single point with density of states (12 atoms, 84 k-points, 672-point k-mesh for the density of states): 16 s on 16 vCPUs (AMD EPYC).", "r²SCAN+SOC single point with density of states (12 atoms, 84 k-points, 672-point k-mesh for the density of states): 6.0 min on 16 vCPUs (Intel Xeon).", "r²SCAN+SOC single point with band energies (12 atoms, 84 k-points, bands at 12 k-points): 29 s on 16 vCPUs (AMD EPYC).", "Together these used 2.3 vCPU-hours."]}}